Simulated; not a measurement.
{"formula": "Ba2CuSi2O7", "space_group": "P-42_1m", "property": "core-level binding energy in X-ray photoemission", "of": {"line": "O 1s"}, "method": {"name": "HSE06 without the valence electrons' spin–orbit coupling, with a core electron taken out of one atom in a supercell of 48 atoms, and the valence electrons relaxed (ΔSCF)", "program": "dft", "known_error": "In our tests without moments, this calculation in HSE06 missed 25 measured lines of B to Ti by 0.45 eV on average, mostly on the low side."}, "notes": ["The spins were started in the crystal's antiferromagnetic order.", "Counted from the valence band's top, an energy tells as much of that top as of the atom's charge, and a spectrum that is counted from the Fermi level would lie higher.", "The sites of O are numbered as the structure lists them, and a value without a site is the mean over its atoms.", "The energies are the calculation's own, with no measured line to set their scale. In the supercell, the DFT code's search for a lower state of the electrons was off. Satellites, vibrations and surfaces are left out.", "The remaining notes are on the crystal's structure and ground state.", "r²SCAN can choose the wrong magnetic order, or give one to a crystal that really has none."], "caution": "The crystal's structure or ground state is in some doubt; see the notes after the results.", "structure": {"cell": {"a": 8.331, "c": 5.28}, "sites": [["Ba", "4e", 0.1671, 0.6671, 0.4918], ["Cu", "2a", 0, 0, 0], ["Si", "4e", 0.3658, 0.8658, 0.0235], ["O", "2c", 0, 0.5, 0.8716], ["O", "4e", 0.3662, 0.8662, 0.72], ["O", "8f", 0.0788, 0.1974, 0.846]], "relaxed_in": "r²SCAN", "starting_structure": "a measured one from the Crystallography Open Database"}, "values": {"binding_energy_from_the_valence_band_top_eV": 527.24, "binding_energy_from_the_valence_band_top_by_site_eV": {"O1": 528.41, "O2": 526.89, "O3": 527.12}, "counted_from": "the valence band's top"}, "ground_state": {"method": "r²SCAN", "program": "dft", "energy_above_hull_meV_per_atom": 25, "magnetic_order": "antiferromagnetic"}, "notes_on_the_results": {"notes": ["The same calculation in plain r²SCAN gives a mean of 529.10 eV. Part of that difference is the core's own, and alike in all of the element's crystals.", "The hole leaves the supercell charged. The DFT code adds 0.69 eV for its periodic images, with the electrons' permittivity of 3.1 to 3.5 that it gives in PBEsol+U.", "The remaining notes are on the crystal's structure and ground state.", "Without a U, the gap in r²SCAN of a compound with moments on an open d shell can be several times too narrow."]}, "run_times": {"this_property": ["HSE06 single point (24 atoms, 32 k-points, spin-polarised): 79 s on 16 vCPUs (AMD EPYC).", "PBEsol+U DFPT permittivity and Born charges with their ground state (24 atoms, 54 k-points, further k-points of its own for the field's response, spin-polarised): 58 s on 16 vCPUs (AMD EPYC).", "pydefect, image-charge correction: 1 s on 4 vCPUs (Intel Xeon).", "HSE06 ΔSCF core-level binding energy from a ground state and a core-hole run, 3 runs (48 atoms, 16 k-points, spin-polarised): 25 to 68 min each on 32 vCPUs (AMD EPYC), summing to 2.3 h.", "r²SCAN single point (24 atoms, 32 k-points, spin-polarised): 33 s on 4 vCPUs (AMD EPYC).", "r²SCAN ΔSCF core-level binding energy from a ground state and a core-hole run, 3 runs (48 atoms, 16 k-points, spin-polarised): 2.3 to 3.1 min each on 16 vCPUs (AMD EPYC), summing to 7.8 min.", "Together these used 77 vCPU-hours."]}}